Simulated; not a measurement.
{"material": "amorphous Si₂N₂O", "defect": "Pb in place of Si", "method": "These results are calculated by density functional theory, in the hybrid HSE06 unless a key names another functional. The film is modelled by 6 periodic cells, with no surface, which were chosen from 32 for a low energy, a wide gap and few dangling bonds. First the learned potential PET-MAD-S 1.6 quenched 1 from the melt at about 60 K/ps, with springs to keep hot anions from pairing; learned NEP potentials quenched 5 from the melt at about 4 K/ps and a chosen density, with springs against gas molecules, and the learned PET-MAD-S 1.6 annealed those. r²SCAN then aged each by keeping whichever of over 100 local disturbances lowered it, and r²SCAN+rVV10 relaxed it to zero stress. Plain r²SCAN then relaxed its atoms once more. Each site is a random Si atom of a cell. The film only relaxes about the defect, and isn't melted or annealed with it, so an impurity that was there during growth may be bonded otherwise. Our plane-wave PAW DFT code relaxed each charge at fixed volume and spin, first in r²SCAN (500 eV) from distorted starts and from the neighbouring charges' structures, and then in HSE06 (450 eV) from the best of those, at the k-point (¼, ¼, ¼), with Γ too for the band edges. Spin–orbit coupling and zero-point motion are left out. Charged cells have Kumagai and Oba's correction, and vertical levels that of Gake et al., both in our own code, with the film's dielectric constants from perturbation theory in r²SCAN, at Γ in one to three of its cells.", "known_error": "In our tests, mostly on vacancies, H and main-group guests in oxides and nitrides, a site's thermodynamic level in HSE06 moved by 0.05 eV in VASP at the same structures (root mean square), by 0.2 in a cell four times as large, and by 0.2 with 60% more starts, which moved a mean of six sites by 0.1. Most hardly moved, and a few by 1 eV or more. Those starts moved HSE06's vertical levels by 0.4 eV, and formation energies in both HSE06 and r²SCAN by 0.2, apart from two sites in Si₃N₄. Where we compared them, HSE06's gaps of such cells lay from about 1.5 eV under measured ones (SiO₂ and AlN) to about 1 over (Nb₂O₅), so whether a level near an edge is in a real film's gap isn't settled.", "check_against_measurements": "We found no measured level of an identified defect in an amorphous nitride. In HSE06, eleven vertical levels in amorphous oxides were 0.9 eV from measured absorption, photoemission and detrapping energies (root mean square), which misses our bar of 0.6, though an absorption also has the attraction that these leave out. The error in a change was 1.2 eV, against 2.1 for predicting none. HSE06's thermodynamic levels in two silicate glasses failed against redox potentials in melts: under 80% of pairs were in order, and changes were worse than predicting none. A melt compensates each charge and these cells don't, and the errors follow the defect's charge, by about 1 eV for each unit.", "definitions": "A level is the Fermi level at which two relaxed charges are equal in energy, whatever barrier lies between them. A vertical level keeps the atoms of its first charge, and has no attraction between electron and hole. Each method's edges are its own highest filled and lowest empty levels of the same cell with nothing added. They can be tail states, and they and the film's own traps can lie on the miscoordinated atoms that a fast quench leaves. U is the level at which a charge gains an electron less that at which it loses one. It is given only at sites where every carrier is on or beside the defect, and the spin on the Pb changes in both steps with no bond between anions made or broken, so its mean needn't be the difference of the mean levels. A carrier counts as spread if under about half of it lies in a sphere of 15 atoms' volume. So small a cell can't hold a shallow, hydrogen-like state. A state with no unpaired electron is spin-restricted. Each method has its own state of each charge, which is the lowest that it found, except that one with a spread carrier has to be 0.7 eV lower to count, and one with a carrier trapped elsewhere 0.5 eV. Charges that weren't tried can be lower, as the film itself can trap further carriers. A bond is any contact within 0.45 Å of the covalent radii's sum that no third atom bridges at over 80°. Formation energies have the Fermi level at the method's own valence edge, and exchange atoms with fcc Pb and Si. They leave out what the glass itself gained, where undoing the defect shows a gain. If the Pb held all the change, its formal valence would be the charge plus 4. An atom's spin or share is that in its Voronoi cell.", "charges_tried": ["+1", "0", "−1", "−2"], "site": "6 of 6", "place_angstrom": [8.55, 9.61, 0.88], "bonds_of_the_Si_that_was_there_in_r2scan": "O at 1.67, N at 1.75, N at 1.77, N at 1.84 Å", "the_host_cells_atoms_by_number_of_bonds_in_r2scan": {"N": {"3": 44}, "O": {"2": 20, "3": 2}, "Si": {"4": 42, "5": 2}}, "structure_before_relaxing_made_from_the_r2scan_host": {"lattice_angstrom": [[10.602, 0.083, -0.054], [0.084, 11.062, -0.032], [-0.054, -0.032, 10.816]], "positions_angstrom": {"N1": [1.18, 4.73, 6.43], "N2": [1.58, 5.72, 3.87], "N3": [7.95, 3.45, 2.6], "N4": [6.39, 2.63, 0.89], "N5": [0.71, 10.54, 4.69], "N6": [7.68, 6.04, 6.36], "N7": [5.09, 1.87, 3.32], "N8": [0.5, 0.35, 10.41], "N9": [1.75, 10.67, 7.6], "N10": [3.73, 3.99, 5.15], "N11": [10.57, 3.55, 3.62], "N12": [10.17, 7.51, 6.52], "N13": [0.47, 1.92, 6.33], "N14": [1.13, 6.64, 10.46], "N15": [5.77, 1.3, 9.47], "N16": [9.42, 2.08, 1.14], "N17": [5.32, 9.5, 9.59], "N18": [10.58, 5.58, 1.64], "N19": [3.13, 9.51, 5.32], "N20": [6.38, 7.42, 2.72], "N21": [7.07, 0.59, 7.64], "N22": [2.62, 10.17, 10.61], "N23": [6.09, 7.38, 8.45], "N24": [8.04, 8.15, 4.47], "N25": [5.72, 9.97, 3.44], "N26": [0.22, 8.9, 9.09], "N27": [7.38, 8.5, 0.16], "N28": [8.34, 10.9, 10.56], "N29": [8.08, 9.09, 7.98], "N30": [3.73, 8.57, 7.42], "N31": [8.54, 4.3, 10.58], "N32": [3.04, 10.73, 2.77], "N33": [9.77, 10.49, 6.89], "N34": [2.86, 6.34, 1.61], "N35": [1.71, 4.02, 0.22], "N36": [4.87, 0.29, 1.04], "N37": [4.46, 8.61, 1.33], "N38": [9.27, 6.07, 4.09], "N39": [8.59, 10.11, 2.65], "N40": [3.58, 7.42, 9.87], "N41": [3.68, 2.65, 10.72], "N42": [8.71, 1.93, 9.42], "N43": [9.44, 1.37, 3.97], "N44": [8.12, 6.32, 1.61], "O45": [0.46, 10.69, 2.09], "O46": [4.87, 2.58, 7.28], "O47": [5.35, 7.4, 5.78], "O48": [2.03, 2.79, 8.4], "O49": [5.41, 4.29, 3.02], "O50": [7.57, 10.56, 5.29], "O51": [3.0, 5.02, 9.05], "O52": [4.33, 0.14, 7.2], "O53": [5.16, 5.25, 7.16], "O54": [7.67, 3.92, 7.96], "O55": [6.46, 3.69, 5.6], "O56": [5.51, 6.3, 0.45], "O57": [1.63, 7.01, 8.02], "O58": [2.65, 6.65, 5.86], "O59": [9.03, 3.58, 5.77], "O60": [1.61, 8.43, 3.27], "O61": [1.81, 1.58, 1.53], "O62": [2.93, 3.52, 2.62], "O63": [3.9, 7.56, 3.81], "O64": [10.26, 3.92, 8.35], "O65": [10.0, 8.79, 0.72], "O66": [9.3, 6.73, 10.06], "Si67": [0.99, 6.46, 6.71], "Si68": [0.83, 3.27, 7.41], "Si69": [1.46, 5.56, 0.87], "Si70": [4.6, 0.22, 2.77], "Si71": [0.49, 0.11, 6.39], "Si72": [4.19, 3.35, 3.59], "Si73": [10.58, 5.25, 3.33], "Si74": [7.97, 6.9, 3.22], "Si75": [5.02, 3.87, 6.34], "Si76": [5.09, 8.48, 2.91], "Si77": [1.33, 10.3, 9.33], "Si78": [4.08, 7.1, 0.64], "Si79": [2.56, 2.9, 1.18], "Si80": [10.09, 2.6, 5.0], "Si81": [8.82, 3.58, 9.04], "Si82": [7.42, 0.81, 9.34], "Si83": [2.66, 3.58, 9.68], "Si84": [7.76, 4.31, 6.38], "Si85": [2.15, 9.88, 3.95], "Si86": [10.47, 7.86, 10.28], "Si87": [4.6, 8.18, 8.77], "Si88": [8.03, 3.11, 0.84], "Si89": [3.24, 10.12, 6.94], "Si90": [9.8, 8.94, 7.67], "Si91": [5.43, 1.14, 7.81], "Si92": [4.38, 9.95, 0.17], "Si93": [2.38, 5.04, 5.22], "Si94": [8.05, 10.49, 6.83], "Si95": [1.72, 11.09, 1.07], "Si96": [9.41, 2.57, 2.75], "Si97": [3.81, 7.97, 5.78], "Si98": [6.9, 8.67, 9.28], "Si99": [6.31, 2.99, 2.57], "Si100": [2.34, 6.48, 9.31], "Si101": [8.84, 7.02, 5.48], "Si102": [10.1, 10.91, 3.35], "Si103": [6.14, 6.57, 6.96], "Si104": [2.43, 7.05, 3.11], "Si105": [5.16, 1.74, 0.12], "Si106": [7.42, 9.69, 3.92], "Si107": [9.22, 5.72, 0.52], "Si108": [6.75, 7.16, 1.07], "Si109": [9.57, 1.02, 10.62], "Pb110": [8.55, 9.61, 0.88]}}, "gap_in_hse06_ev": 4.62, "gap_in_r2scan_ev": 3.67, "levels": [{"charges": "+1/0", "above_valence_edge_in_hse06_ev": 0.81, "below_conduction_edge_in_hse06_ev": 3.81, "above_valence_edge_in_r2scan_ev": -0.15, "notes_on_hse06": ["Here a carrier lies mainly on the film's atoms beyond the defect's first neighbours at charge +1, in a trap that the film has anyway or that the defect made."]}, {"charges": "0/−1", "above_valence_edge_in_hse06_ev": 2.72, "below_conduction_edge_in_hse06_ev": 1.9, "above_valence_edge_in_r2scan_ev": 1.94}, {"charges": "−1/−2", "above_valence_edge_in_hse06_ev": 2.92, "below_conduction_edge_in_hse06_ev": 1.7, "above_valence_edge_in_r2scan_ev": 2.26}], "vertical_levels": [{"from_charge": "0", "to_charge": "−1", "above_valence_edge_in_hse06_ev": 3.87, "below_conduction_edge_in_hse06_ev": 0.75}, {"from_charge": "−1", "to_charge": "0", "above_valence_edge_in_hse06_ev": 1.6, "below_conduction_edge_in_hse06_ev": 3.02}, {"from_charge": "−1", "to_charge": "−2", "above_valence_edge_in_hse06_ev": 4.09, "below_conduction_edge_in_hse06_ev": 0.53}, {"from_charge": "−2", "to_charge": "−1", "above_valence_edge_in_hse06_ev": 1.84, "below_conduction_edge_in_hse06_ev": 2.78}], "u_by_charge_in_hse06_ev": {"−1": 0.2}, "states_in_hse06": [{"charge": "+1", "unpaired_electrons": 1, "carriers": "some trapped elsewhere in the film", "lowest_of_the_charges_tried_at_fermi_levels": "below 0.81 eV", "formation_energy_in_r2scan_ev": 4.92, "correction_included_in_hse06_ev": 0.47, "bonds_of_the_added_Pb": "N at 2.08, N at 2.09, N at 2.10, O at 2.10 Å", "atoms_with_most_spin": [{"atom": "N32", "spin": 0.79, "from_the_added_atom_angstrom": 5.9, "bonds": "Si at 1.71, Si at 1.72 Å"}, {"atom": "N19", "spin": 0.1, "from_the_added_atom_angstrom": 6.7, "bonds": "Si at 1.69, Si at 1.72, Si at 1.73 Å"}], "other_minima": [{"uncorrected_energy_over_this_in_hse06_ev": 0.22, "unpaired_electrons": 1}, {"uncorrected_energy_over_this_in_hse06_ev": 0.54, "unpaired_electrons": 1, "carriers": "on or beside the defect"}], "unpaired_electrons_tried_in_either_method": [1], "starts": {"HSE06": 4, "r²SCAN": 16}, "largest_force_ev_per_angstrom": 0.022, "relaxed_positions_of_atoms_that_moved_over_0.15_angstrom": {"N7": [5.24, 1.89, 3.34], "N8": [0.4, 0.36, 10.28], "N14": [1.15, 6.39, 10.36], "N27": [7.26, 8.27, 0.02], "N28": [8.3, 11.0, 10.38], "N32": [3.3, 10.86, 3.27], "N39": [8.7, 10.21, 2.98], "N42": [8.63, 2.07, 9.42], "O50": [7.47, 10.51, 5.42], "O51": [3.12, 4.92, 9.09], "O56": [5.4, 6.21, 0.49], "O61": [2.02, 1.35, 1.56], "O62": [2.96, 3.38, 2.67], "O65": [10.46, 8.6, 0.79], "Si70": [4.81, 0.26, 2.84], "Si86": [10.62, 7.75, 10.25], "Si95": [1.48, 11.12, 0.83], "Si102": [10.18, 11.01, 3.44], "Pb110": [8.59, 9.53, 1.01]}}, {"charge": "0", "unpaired_electrons": 0, "lowest_of_the_charges_tried_at_fermi_levels": "above 0.81 eV and below 2.72 eV", "formation_energy_in_r2scan_ev": 4.77, "bonds_of_the_added_Pb": "N at 2.08, O at 2.10, N at 2.10, N at 2.11 Å", "unpaired_electrons_tried_in_either_method": [0], "starts": {"HSE06": 2, "r²SCAN": 15}, "largest_force_ev_per_angstrom": 0.018, "relaxed_positions_of_atoms_that_moved_over_0.15_angstrom": {"N14": [1.16, 6.45, 10.35], "N27": [7.29, 8.26, 0.01], "N28": [8.34, 11.02, 10.4], "N39": [8.65, 10.23, 3.02], "O50": [7.4, 10.49, 5.44], "O56": [5.42, 6.18, 0.49], "O65": [10.42, 8.55, 0.83], "Si86": [10.6, 7.77, 10.25], "Si102": [10.16, 10.99, 3.49], "Si106": [7.37, 9.68, 4.07], "Pb110": [8.59, 9.56, 1.03]}}, {"charge": "−1", "unpaired_electrons": 1, "carriers": "on or beside the defect", "lowest_of_the_charges_tried_at_fermi_levels": "above 2.72 eV and below 2.92 eV", "formation_energy_in_r2scan_ev": 6.71, "correction_included_in_hse06_ev": 0.08, "bonds_of_the_added_Pb": "N at 2.20, O at 2.23, N at 2.25, N at 2.29 Å", "atoms_with_most_spin": [{"atom": "N39", "spin": 0.3, "from_the_added_atom_angstrom": 2.3, "bonds": "Si at 1.69, Si at 1.70, Pb at 2.29 Å"}, {"atom": "Pb110", "spin": 0.24}, {"atom": "N27", "spin": 0.16, "from_the_added_atom_angstrom": 2.2, "bonds": "Si at 1.66, Si at 1.67, Pb at 2.25 Å"}, {"atom": "O65", "spin": 0.1, "from_the_added_atom_angstrom": 2.2, "bonds": "Si at 1.58, Pb at 2.23 Å"}], "unpaired_electrons_tried_in_either_method": [1], "starts": {"HSE06": 1, "r²SCAN": 14}, "largest_force_ev_per_angstrom": 0.024, "relaxed_positions_of_atoms_that_moved_over_0.15_angstrom": {"N5": [0.8, 10.67, 4.8], "N14": [1.17, 6.36, 10.27], "N23": [6.0, 7.4, 8.32], "N27": [7.23, 8.13, -0.05], "N28": [8.3, 10.97, 10.4], "N39": [8.63, 10.34, 3.21], "N43": [9.48, 1.49, 4.09], "O50": [7.23, 10.37, 5.56], "O51": [3.17, 4.92, 9.03], "O56": [5.35, 6.12, 0.53], "O65": [10.66, 8.55, 0.81], "Si86": [10.68, 7.75, 10.24], "Si100": [2.44, 6.34, 9.23], "Si102": [10.14, 11.02, 3.56], "Si106": [7.36, 9.7, 4.12], "Si108": [6.65, 6.97, 1.01], "Pb110": [8.64, 9.44, 1.11]}}, {"charge": "−2", "unpaired_electrons": 0, "carriers": "on or beside the defect", "lowest_of_the_charges_tried_at_fermi_levels": "above 2.92 eV", "formation_energy_in_r2scan_ev": 8.97, "correction_included_in_hse06_ev": 0.66, "bonds_of_the_added_Pb": "N at 2.31, N at 2.38, N at 2.40 Å", "other_minima": [{"uncorrected_energy_over_this_in_hse06_ev": 0.73, "unpaired_electrons": 2, "carriers": "some trapped elsewhere in the film"}], "unpaired_electrons_tried_in_either_method": [0, 2], "starts": {"HSE06": 2, "r²SCAN": 19}, "largest_force_ev_per_angstrom": 0.014, "relaxed_positions_of_atoms_that_moved_over_0.15_angstrom": {"N5": [0.77, 10.66, 4.8], "N8": [0.4, 0.22, 10.47], "N14": [1.18, 6.22, 10.21], "N23": [5.99, 7.41, 8.3], "N26": [0.35, 8.83, 9.03], "N27": [7.18, 8.09, -0.04], "N28": [8.24, 10.98, 10.42], "N39": [8.58, 10.33, 3.24], "N42": [8.7, 2.08, 9.49], "N43": [9.46, 1.51, 4.09], "O45": [0.36, 10.71, 2.25], "O50": [7.16, 10.29, 5.63], "O51": [3.25, 4.84, 9.06], "O56": [5.33, 6.09, 0.57], "O57": [1.78, 6.88, 7.96], "O59": [9.09, 3.72, 5.81], "O60": [1.52, 8.44, 3.46], "O61": [1.76, 1.44, 1.52], "O65": [11.43, 8.66, 0.75], "O66": [9.49, 7.01, 10.34], "Si79": [2.54, 2.74, 1.21], "Si86": [10.95, 7.8, 10.3], "Si94": [8.0, 10.45, 6.98], "Si95": [1.62, 10.92, 1.11], "Si100": [2.49, 6.26, 9.22], "Si102": [10.07, 11.01, 3.58], "Si106": [7.35, 9.7, 4.14], "Si108": [6.65, 6.96, 1.03], "Pb110": [8.88, 9.33, 1.08]}}]}